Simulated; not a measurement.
{"material": "amorphous SiO₂/largely crystalline HfO₂ with an oxide layer of 75% Ca and 25% Sr", "family": "dipole layers between amorphous silica and largely crystalline hafnia", "design": {"dopant": "Sr", "codopant": "Ca", "share": 75}, "added_cations_1e14_per_cm2": {"Ca": 5.44, "Sr": 1.81}, "method": "Learned potentials made this structure. NEP89 quenched the two films, and PET-MAD relaxed them, and then, with every mass set to 25 u, melted the middle of the stack at 5000 K, held it at 3200 K for 4.5 ps, cooled it to 1400 K in 9 ps and then to 100 K, and relaxed it. r²SCAN at 500 eV (PAW, Γ point, dipole correction) then relaxed it for up to 12 steps, towards 0.12 eV/Å. Atoms tagged 0 stayed where the potentials put them, and those tagged 2 moved as one body. The undoped stacks' and crystalline oxides' values were calculated beforehand in the DFT code, with the same PAW files. A threshold shift is the vacuum step of a blank, which is the same stack with a layer of HfO₂, less this stack's.", "check_against_measurements": "This method missed its check: for six elements, differences between mean shifts were 0.32 V off, where 0.25 was allowed and predicting no change gives 0.44. That supports a large change's direction, and not its size. The other quantities are unchecked. No measured shift was compared for Ca. Measured with Sr alone, in other stacks: the most negative of five caps of unknown dose (Kirsch et al., Applied Physics Letters, 2008), whose shifts were 0.25 to 0.6 V in size (Sivasubramani et al., VLSI Symposium 2007).", "limits": "There is no silicon channel, gate metal or fixed charge, and the layer was put at the interface by hand. The potentials have no explicit long-range electrostatics. PET-MAD's energies favour large dipoles more than r²SCAN's do, so it probably exaggerates differences between layers. The slab's free faces can set its gap. The melt's height is fixed by an assumed volume for each oxide, which the added thickness mostly repeats.", "note": "This is one small glass. Its step scatters from glass to glass by 0.6 to 1.2 V, depending on the layer, so only the mean of many is a prediction. A state's shares are as the DFT code divides it among the atoms, and another division would give other shares.", "zero_of_the_shifts": "The blank only adds HfO₂ to HfO₂, which should shift nothing, yet its vacuum step lies 0.26 ± 0.05 V from that of the stack with no layer, for an unknown cause. So the zero of these shifts is unsure by about that much, and those from the blank were mostly more negative than the measured ones.", "threshold_shift_of_all_cells_V": {"mean": -0.994, "standard_error": 0.088, "cells": 128, "mean_from_the_stack_with_no_layer": -0.729}, "r2SCAN": {"vacuum_step_hafnia_less_silica_eV": 0.255, "slab_gap_eV": 3.547, "highest_filled_state_shares": {"O": 0.94, "Si": 0.02, "Hf": 0.03, "Sr": 0.0, "Ca": 0.01}, "lowest_empty_state_shares": {"O": 0.7, "Si": 0.23, "Hf": 0.0, "Sr": 0.05, "Ca": 0.02}, "threshold_shift_V": -2.08, "largest_force_left_eV_per_angstrom": 0.113, "dopants": {"Ca": {"effective_coordination_number": 4.85, "oxygen_bond_angstrom": 2.356, "share_of_its_oxygens_on_Si": 0.83, "share_of_its_oxygens_on_Hf": 0.39}, "Sr": {"effective_coordination_number": 4.55, "oxygen_bond_angstrom": 2.483, "share_of_its_oxygens_on_Si": 0.55, "share_of_its_oxygens_on_Hf": 0.55}}, "Si_O_Si_bridges": 39, "oxygens_on_one_Si": 18, "O_O_bonds": 0}, "structure_from_the_learned_potentials": {"cell_angstrom": [10.5, 10.5, 29.0], "elements": "O Si O O O O O O Si Si O O O Si O O O Si O O Si O O O Si Si O Si Si Si Si O O O O O O Si Si O Si O Si O O O O O Si Si O O O Si O O O Si O O Si O Si O O Si Si O O O O O Hf O O O Hf O O O O O O O O O Hf O Hf O O O O O O O Hf O O O O O Hf O Hf O O O Hf O Hf Hf Hf O O O Hf O Hf Hf O O O Hf Hf O Hf O Hf O O Hf O O O Hf O Hf Hf Hf O Hf O O O Sr O O Ca O Ca Sr O Ca Ca O O Ca Ca O", "tags": "1100001100011111010100011011000110001000100101011100010010010101011010002121112222112222121221221112211112122222121211112112212221221111121221111111111111111111", "positions_angstrom": [[8.434, 6.183, 14.285], [0.688, 1.241, 9.462], [7.84, 9.416, 5.84], [8.157, 5.403, 7.629], [1.144, 0.239, 6.086], [3.814, 4.537, 5.827], [7.312, 8.999, 10.32], [6.752, 1.01, 9.893], [5.002, 1.686, 6.362], [2.759, 5.348, 6.79], [5.724, 2.92, 5.616], [3.284, 0.481, 12.292], [4.822, 9.818, 10.427], [1.643, 0.59, 12.23], [4.147, 4.551, 12.317], [1.54, 8.608, 18.383], [7.448, 3.324, 9.138], [8.414, 7.766, 14.09], [1.737, 1.59, 8.209], [1.403, 0.368, 10.631], [8.158, 5.497, 6.002], [0.932, 2.723, 5.888], [3.029, 6.828, 6.208], [9.32, 4.948, 9.976], [4.827, 6.331, 16.318], [9.995, 9.21, 8.892], [9.828, 8.674, 10.401], [0.736, 9.044, 14.481], [6.322, 9.556, 6.406], [4.019, 7.942, 6.824], [8.679, 4.283, 8.679], [5.244, 5.658, 10.182], [8.449, 7.9, 12.418], [1.177, 5.092, 6.688], [6.14, 9.698, 8.024], [0.122, 8.522, 5.844], [5.665, 10.433, 12.989], [4.744, 5.787, 8.686], [5.435, 4.437, 6.071], [9.903, 0.354, 8.942], [5.411, 4.442, 11.333], [5.652, 0.36, 5.746], [0.051, 3.935, 6.466], [9.618, 8.714, 14.648], [9.838, 3.474, 7.861], [5.151, 3.085, 10.338], [8.956, 8.503, 7.88], [1.409, 2.13, 12.754], [0.502, 3.43, 13.419], [6.129, 2.378, 9.266], [4.578, 7.365, 8.26], [5.369, 8.294, 5.992], [9.338, 4.465, 5.512], [8.567, 9.152, 11.374], [8.583, 6.984, 5.601], [2.973, 9.179, 6.733], [0.122, 2.524, 10.196], [1.333, 9.26, 6.69], [5.412, 1.902, 7.907], [0.887, 10.013, 13.122], [9.041, 8.372, 6.258], [4.152, 8.479, 12.77], [1.845, 1.586, 6.589], [7.197, 8.57, 14.75], [5.596, 4.886, 7.633], [4.48, 9.863, 12.034], [6.234, 9.958, 9.634], [3.397, 1.702, 6.179], [1.527, 7.704, 14.286], [3.217, 5.222, 8.372], [0.969, 8.95, 8.247], [6.674, 5.241, 5.372], [6.494, 7.706, 23.202], [9.021, 0.96, 17.918], [10.45, 5.967, 23.575], [9.32, 7.376, 17.772], [4.721, 0.816, 19.46], [9.502, 2.558, 19.932], [2.392, 9.463, 23.622], [5.197, 9.455, 23.571], [2.711, 4.208, 21.798], [10.491, 4.219, 21.612], [1.492, 0.822, 18.445], [9.188, 4.396, 17.896], [2.393, 5.957, 23.616], [7.967, 0.709, 21.811], [6.493, 0.706, 23.198], [7.639, 9.46, 23.628], [0.141, 4.436, 19.387], [10.498, 0.71, 21.615], [7.208, 2.792, 16.482], [10.443, 2.47, 23.566], [2.716, 0.708, 21.807], [4.42, 3.476, 17.562], [5.248, 7.7, 21.613], [7.969, 7.713, 21.817], [0.1, 7.665, 19.332], [0.712, 4.722, 12.438], [6.886, 4.36, 19.119], [5.24, 4.205, 21.605], [2.387, 2.462, 23.617], [3.393, 2.141, 15.569], [5.304, 1.874, 16.309], [9.551, 9.44, 19.915], [4.966, 4.079, 19.365], [10.499, 7.724, 21.622], [3.586, 5.318, 15.883], [7.963, 4.214, 21.805], [3.831, 5.957, 22.088], [7.634, 2.459, 23.617], [9.081, 5.963, 22.101], [1.243, 4.212, 23.195], [2.529, 3.692, 16.461], [5.246, 0.702, 21.61], [6.189, 0.116, 15.805], [5.196, 5.951, 23.567], [2.334, 9.957, 17.162], [4.126, 0.54, 17.644], [7.892, 6.039, 18.274], [4.885, 7.65, 19.357], [5.192, 2.458, 23.564], [4.142, 9.42, 19.947], [1.2, 6.046, 19.582], [1.249, 7.713, 23.205], [1.244, 0.712, 23.2], [4.195, 5.851, 19.908], [3.832, 9.458, 22.094], [7.639, 5.956, 23.626], [9.076, 2.463, 22.092], [5.798, 2.526, 14.412], [10.449, 9.471, 23.586], [3.827, 2.459, 22.087], [3.858, 2.491, 20.029], [6.344, 1.709, 18.894], [6.757, 7.637, 18.878], [8.021, 2.706, 18.244], [6.308, 5.732, 16.737], [6.489, 4.207, 23.193], [10.34, 0.722, 19.397], [9.085, 9.463, 22.106], [2.717, 7.711, 21.81], [5.168, 9.086, 14.639], [1.441, 3.704, 18.093], [9.115, 5.986, 19.978], [0.925, 10.011, 15.778], [1.245, 4.563, 10.182], [6.879, 4.356, 11.982], [8.594, 0.104, 12.042], [8.653, 2.243, 11.255], [1.243, 3.718, 14.84], [8.931, 5.489, 12.175], [8.164, 9.379, 17.005], [9.397, 3.064, 13.323], [7.114, 4.398, 14.838], [3.839, 2.516, 13.404], [4.326, 7.337, 17.492], [5.001, 7.068, 14.884], [7.418, 0.888, 14.023], [3.113, 6.44, 13.658], [3.592, 9.466, 15.635]]}, "structure_after_r2SCAN": {"cell_angstrom": [10.5, 10.5, 29.0], "elements": "O Si O O O O O O Si Si O O O Si O O O Si O O Si O O O Si Si O Si Si Si Si O O O O O O Si Si O Si O Si O O O O O Si Si O O O Si O O O Si O O Si O Si O O Si Si O O O O O Hf O O O Hf O O O O O O O O O Hf O Hf O O O O O O O Hf O O O O O Hf O Hf O O O Hf O Hf Hf Hf O O O Hf O Hf Hf O O O Hf Hf O Hf O Hf O O Hf O O O Hf O Hf Hf Hf O Hf O O O Sr O O Ca O Ca Sr O Ca Ca O O Ca Ca O", "tags": "1100001100011111010100011011000110001000100101011100010010010101011010002121112222112222121221221112211112122222121211112112212221221111121221111111111111111111", "positions_angstrom": [[8.675, 5.951, 14.199], [0.7, 1.223, 9.457], [7.84, 9.416, 5.84], [8.157, 5.403, 7.629], [1.144, 0.239, 6.086], [3.814, 4.537, 5.827], [7.305, 8.921, 10.278], [6.744, 0.967, 9.895], [5.002, 1.686, 6.362], [2.759, 5.348, 6.79], [5.724, 2.92, 5.616], [3.322, 0.259, 12.268], [4.793, 9.707, 10.346], [1.695, 0.461, 12.152], [4.121, 4.464, 12.227], [1.582, 7.97, 18.029], [7.448, 3.324, 9.138], [8.473, 7.52, 14.044], [1.737, 1.59, 8.209], [1.476, 0.31, 10.542], [8.158, 5.497, 6.002], [0.932, 2.723, 5.888], [3.029, 6.828, 6.208], [9.389, 4.962, 9.924], [4.972, 5.8, 15.978], [9.995, 9.21, 8.892], [9.829, 8.637, 10.382], [0.663, 8.874, 14.264], [6.322, 9.556, 6.406], [4.019, 7.942, 6.824], [8.679, 4.283, 8.679], [5.284, 5.639, 10.163], [8.403, 7.741, 12.366], [1.177, 5.092, 6.688], [6.14, 9.698, 8.024], [0.122, 8.522, 5.844], [5.734, 9.986, 12.873], [4.744, 5.787, 8.686], [5.435, 4.437, 6.071], [9.903, 0.354, 8.942], [5.432, 4.418, 11.31], [5.652, 0.36, 5.746], [0.051, 3.935, 6.466], [9.522, 8.698, 14.513], [9.838, 3.474, 7.861], [5.158, 3.052, 10.322], [8.956, 8.503, 7.88], [1.481, 2.009, 12.64], [0.573, 3.293, 13.314], [6.144, 2.349, 9.265], [4.578, 7.365, 8.26], [5.369, 8.294, 5.992], [9.338, 4.465, 5.512], [8.542, 9.019, 11.355], [8.583, 6.984, 5.601], [2.973, 9.179, 6.733], [0.116, 2.484, 10.208], [1.333, 9.26, 6.69], [5.412, 1.902, 7.907], [0.834, 9.915, 12.97], [9.041, 8.372, 6.258], [4.051, 8.176, 12.58], [1.845, 1.586, 6.589], [7.185, 8.077, 14.801], [5.596, 4.886, 7.633], [4.462, 9.589, 11.956], [6.228, 9.906, 9.632], [3.397, 1.702, 6.179], [1.26, 7.467, 13.907], [3.217, 5.222, 8.372], [0.969, 8.95, 8.247], [6.674, 5.241, 5.372], [6.59, 7.112, 22.892], [9.165, 0.373, 17.595], [10.546, 5.373, 23.266], [9.365, 6.811, 17.456], [4.789, 0.235, 19.114], [9.547, 1.965, 19.628], [2.488, 8.869, 23.313], [5.293, 8.861, 23.262], [2.807, 3.614, 21.489], [10.587, 3.625, 21.303], [1.651, 0.163, 18.398], [9.294, 3.797, 17.561], [2.489, 5.364, 23.307], [8.063, 0.115, 21.502], [6.589, 0.112, 22.889], [7.735, 8.866, 23.319], [0.219, 3.825, 19.099], [10.594, 0.116, 21.306], [7.41, 2.161, 16.086], [10.539, 1.876, 23.257], [2.813, 0.114, 21.498], [4.521, 3.018, 17.292], [5.344, 7.106, 21.304], [8.065, 7.119, 21.508], [0.158, 7.061, 19.016], [0.861, 4.615, 12.397], [6.989, 3.725, 18.779], [5.336, 3.611, 21.296], [2.483, 1.868, 23.308], [3.455, 1.763, 15.257], [5.346, 1.46, 16.044], [9.585, 8.841, 19.596], [5.08, 3.531, 19.113], [10.595, 7.13, 21.313], [3.65, 4.867, 15.638], [8.059, 3.62, 21.496], [3.927, 5.363, 21.779], [7.73, 1.866, 23.308], [9.177, 5.369, 21.792], [1.339, 3.618, 22.886], [2.608, 3.236, 16.261], [5.342, 0.108, 21.301], [6.096, -0.349, 15.607], [5.292, 5.357, 23.258], [2.404, 9.406, 16.948], [4.096, 0.133, 17.325], [8.008, 5.429, 17.943], [4.994, 7.059, 19.084], [5.288, 1.864, 23.255], [4.238, 8.839, 19.594], [1.266, 5.443, 19.219], [1.345, 7.119, 22.896], [1.34, 0.118, 22.891], [4.268, 5.277, 19.604], [3.928, 8.865, 21.785], [7.735, 5.362, 23.317], [9.173, 1.869, 21.783], [5.891, 2.148, 14.149], [10.545, 8.877, 23.277], [3.923, 1.865, 21.778], [4.005, 1.924, 19.723], [6.432, 1.025, 18.417], [6.871, 7.002, 18.65], [8.138, 2.091, 17.893], [6.447, 5.163, 16.372], [6.585, 3.613, 22.884], [10.417, 0.126, 19.138], [9.181, 8.869, 21.797], [2.814, 7.117, 21.501], [5.206, 8.594, 14.446], [1.532, 3.013, 17.885], [9.193, 5.384, 19.66], [1.056, 9.734, 15.576], [1.327, 4.482, 10.148], [6.899, 4.294, 11.956], [8.586, -0.032, 12.02], [8.641, 2.08, 11.244], [1.238, 3.484, 14.77], [9.055, 5.375, 12.1], [8.013, 8.834, 17.08], [9.456, 3.012, 13.179], [7.393, 3.94, 14.534], [3.958, 2.36, 13.175], [4.558, 6.803, 17.19], [5.088, 6.545, 14.541], [7.528, 0.456, 14.062], [2.949, 6.166, 13.592], [3.611, 8.744, 15.474]]}, "run_times": ["melt and quench of 2 cells with the learned potential PET-MAD, 64 runs (160 atoms): 1,913 to 5,039 s each on 4 vCPUs (AMD EPYC, Intel Xeon).", "r²SCAN relaxation, 128 runs (160 atoms): 140 to 830 s each on 16 vCPUs (AMD EPYC, Intel Xeon).", "HSE06 single point, 4 runs (160 atoms): 437 to 638 s each on 16 vCPUs (AMD EPYC)."]}